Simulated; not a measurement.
{"formula": "Mo2SeS3", "space_group": "P3m1", "property": "pair of antisites", "of": {"defect": "S and Se on each other's sites", "charge": 0}, "method": {"name": "r²SCAN+rVV10 supercell, relaxed in a fixed cell", "program": "dft", "known_error": "It wasn't checked against measurement; in seven tests a larger cell changed it by up to 0.34 eV, and may change it by more where the two atoms aren't neighbours or leave their sites."}, "notes": ["Two nearby atoms of unlike elements, from among S and Se, were exchanged in a supercell of 72 atoms that repeats every 11.1 Å, and all atoms were relaxed in the fixed cell.", "Only the neutral defect was calculated, though in a crystal with a gap a charged one may cost less.", "An element's sites are numbered in the order in which the structure lists them."], "caution": "The crystal's structure or ground state is in some doubt; see the notes after the results.", "structure": {"cell": {"a": 3.205, "c": 12.595}, "sites": [["Mo", "1a", 0, 0, 0], ["Mo", "1b", "1/3", "2/3", 0.4899], ["Se", "1a", 0, 0, 0.6252], ["S", "1a", 0, 0, 0.3682], ["S", "1b", "1/3", "2/3", 0.1228], ["S", "1b", "1/3", "2/3", 0.8773]], "relaxed_in": "r²SCAN+rVV10", "starting_structure": "a calculated one from the Materials Project"}, "values": {"energy_to_exchange_two_nearby_atoms_eV": -0.11}, "ground_state": {"method": "r²SCAN+rVV10", "program": "dft", "energy_above_hull_meV_per_atom": 7, "magnetic_order": "none"}, "notes_on_the_results": {"notes": ["The cheapest pair is S2–Se (7.28 Å), whose exchange takes −0.11 eV. Since that is below zero, the crystal is lower with some atoms exchanged than in this order.", "The mean distance to the atoms that were nearest to each site goes from 2.41 to 2.53 Å with Se on S2's site (3 Mo) and from 2.52 to 2.39 Å with S on Se's site (3 Mo).", "The crystal's gap in r²SCAN+rVV10 is 0.80 eV, and the swap leaves no level deep in it, and no free electrons or holes.", "A learned potential (PET-OMat) gave DFT its first guesses, and found no other low minimum by pushing the atoms around this pair, leaving aside any in which it goes back. Also relaxed: another S2–Se (7.28 Å), at the same energy; S2–Se (6.53 Å), at the same energy; another S2–Se (6.53 Å), at the same energy; S3–Se (3.68 Å), 0.02 eV higher; S1–Se (3.24 Å), 0.04 eV higher. The relaxation kept any symmetry that the pair has, which may be all that stops its atoms from going back.", "The remaining notes are on the crystal's structure and ground state.", "An estimate puts this formula's other structure higher. It rests on a stored DFT result in the DFT code's r²SCAN, shifted by a fit to the scale of the DFT code's r²SCAN+rVV10. Only the shift depends on a structure that a learned potential relaxed.", "At its size, the gap in r²SCAN+rVV10 is typically 20 to 40% too narrow, by our tests, and can be under half the real one."]}, "run_times": {"this_property": ["The learned potential PET-OMat, relaxations of a supercell with an antisite pair (72 atoms, 6 defect positions): 37 s on 16 vCPUs (AMD EPYC).", "r²SCAN+rVV10 relaxation in a fixed cell, 5 runs (72 atoms, 2×2×2 k-mesh): from 30 s (4 steps) to 41 s (5 steps) on 16 vCPUs (AMD EPYC), summing to 2.9 min.", "r²SCAN+rVV10 single point, 12 runs (72 atoms): from 35 s (2×2×2 k-mesh, spin-polarised) to 93 s (48 k-points) on 16 vCPUs (AMD EPYC), summing to 11 min.", "r²SCAN+rVV10 single point, 2 runs (6 atoms): 7 s (576 k-points) and 7 s (96 k-points) on 4 vCPUs.", "Together these used 4.0 vCPU-hours.", "Its runs, timed or not, include those on the perfect crystal."]}}